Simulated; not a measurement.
{"formula": "BaGa4O7", "space_group": "C2/c", "property": "orbital make-up of the electronic states", "method": {"name": "r²SCAN, with Löwdin's projections of the states", "program": "our DFT code", "known_error": "In our tests on 61 crystals, our DFT code and VASP agreed within 0.05 eV on a centre and 1 point on a share nine times in ten, but another choice of orbitals often changes a share by 10 to 60% of itself, and typically moves a centre by 0.1 eV, or by 0.3 for an early metal's d and 0.7 for a metal's p."}, "notes": ["Our DFT code projects the states on free atoms' orbitals, made orthogonal by Löwdin's method, and our own script averages over energy, so counts and shares are approximate.", "A shell's centre is the mean energy of the middle 80% of its filled states, over all its element's atoms, and its marks are the means around their 10% and 90% points. Its count includes its share of the bonds, so a formally empty shell has one too.", "What a shell has below the lowest energy that is counted, as in the 2s bands of N, O and F, is left out, so its count can be short.", "Energies are from the valence-band top, and states are counted down to −12 eV, or −17 for Ba 5p and Ga 4s. A shell may have gaps between its marks, so its centre is a mean and needn't be a level. Weight in a distant band can pull a mark far out, and the centre too.", "The shares of the highest filled and the lowest empty state are means over any states that are degenerate with them. Those within 0.3 eV can differ, since a flatter band nearby can outweigh that state.", "The empty d shell of Ba is projected on for the shares, and not for the counts.", "The d shell of Ba is wide enough to take in part of the neighbours' states, so its weight in the filled states can be too high.", "These states are calculated without spin–orbit coupling, which would split Ba 5p.", "The remaining notes are on the crystal's structure and ground state.", "The gap in r²SCAN is typically 20 to 30% too narrow, by our tests."], "caution": "Some of these results are doubtful; see the notes after them.", "values": {"filled_shells": {"Ba 5p": {"electrons_per_atom": 5.9, "centre_eV": -10.2, "lower_mark_eV": -10.3, "upper_mark_eV": -9.2}, "Ga 4s": {"electrons_per_atom": 0.5, "centre_eV": -5.72, "lower_mark_eV": -7.6, "upper_mark_eV": -3.6}, "Ga 4p": {"electrons_per_atom": 0.8, "centre_eV": -3.31, "lower_mark_eV": -5.2, "upper_mark_eV": -1.7}, "O 2p": {"electrons_per_atom": 5.0, "centre_eV": -2.22, "lower_mark_eV": -5.3, "upper_mark_eV": -0.8}}, "shares_within_0.3_eV_of_the_valence_band_top_percent": {"O 2p": 97, "Ga 4p": 1, "Ba 5d": 1, "the rest": 2}, "shares_within_0.3_eV_of_the_conduction_band_bottom_percent": {"Ga 4s": 31, "O 2p": 10, "Ga 4p": 3, "the rest": 56}, "shares_of_the_highest_filled_state_percent": {"O 2p": 97, "the rest": 2}, "shares_of_the_lowest_empty_state_percent": {"Ga 4s": 30, "O 2p": 7, "Ga 4p": 1, "the rest": 61}}, "structure": {"cell": {"a": 13.663, "b": 9.41, "c": 5.786, "beta": 104.59}, "sites": [["Ba", "4e", 0, 0.1914, 0.25], ["Ga", "8f", 0.1211, 0.4362, 0.7788], ["Ga", "8f", 0.1736, 0.0871, 0.7945], ["O", "4e", 0, 0.4774, 0.25], ["O", "8f", 0.1221, 0.0367, 0.0458], ["O", "8f", 0.1274, 0.2585, 0.6693], ["O", "8f", 0.1861, 0.4401, 0.1078]], "relaxed_in": "r²SCAN", "starting_structure": "a calculated one from the Materials Project"}, "ground_state": {"method": "r²SCAN", "program": "our DFT code", "energy_above_hull_meV_per_atom": 23, "magnetic_order": "none"}, "notes_on_the_results": {"notes": ["The highest energy at which Ba 5p holds most of the states is −10.08 eV, and the next band begins 3.25 eV above that.", "The rest of the states lies in shells that aren't named, such as most elements' outer s, or in no orbital, as between the atoms. At the conduction-band bottom it is so large that the named shells are a poor description. Most metals' empty p shells aren't projected on, so their neighbours' counts and shares take in part of that weight.", "The remaining notes are on the crystal's structure and ground state.", "The crystal lies 23 meV per atom above another structure of this formula, one built by analogy with a form of BaFe₄O₇, in space group P6_3/m."]}, "run_times": {"this_property": ["Our DFT code, r²SCAN single point with density of states, 2 runs (24 atoms, 80 k-points, 640-point k-mesh for the density of states): 49 to 69 s each on 16 vCPUs (AMD EPYC).", "Of these, the runs added for the analysis of the shells (methods run: r²SCAN) used 18 vCPU-minutes.", "Of these, the runs added for the analysis of the band edges (methods run: r²SCAN) used 13 vCPU-minutes.", "A calculation may also rest on runs that weren't added for it."]}}